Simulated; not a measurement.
{"formula": "LaCo9Ga4", "space_group": "I4/mcm", "property": "magnetic ground state among collinear orders", "method": {"name": "r²SCAN", "program": "dft", "known_error": "On metals of V to Ni other than oxides and halides in our tests, it told rightly whether a magnet has a net moment or is an antiferromagnet in 82 of 96, made strong magnets' net moments 14% too large on average, and gave moments to 13 of 22 that have no magnetic order. Its competing phases and elements may have used any of our builds. Put on one zero, their energies agreed within 0.13 meV per atom in nine of ten, but about one magnetic run in fifty ended in another state."}, "notes": ["The moments are spins alone, and a site's is that within a sphere whose radius is about 0.4 of its atom's shortest bond.", "A label such as Co1 counts that element's sites, in the structure's order.", "Moments that are too large can reverse the polarisation's sign, as they do in iron.", "r²SCAN puts the magnetic metals Cr, Fe and Co too low in energy beside many of their compounds, so one that has been made can seem unstable, most of all where that element is among its competing phases.", "In our tests r²SCAN made most magnetic metals' net moments too large, a few by over half. A weak moment can be several times too large, and even a large one may not be real."], "caution": "Some of these results are doubtful; see the notes after them.", "values": {"magnetic_order": "ferromagnetic", "kind_of_order_is_decided_in_this_method": true, "net_moment_μB_per_formula_unit": 13.65, "magnetisation_T": 0.84, "site_moments_μB": {"La": -0.14, "Co1": 1.93, "Co2": 1.81, "Co3": 1.53, "Ga": -0.06}, "spin_polarisation_at_fermi_level_percent": -42, "list_of_orders": [{"order": "parallel spins", "energy_meV_per_magnetic_atom": 0}, {"order": "spins opposed in none of the Co2–Co2 pairs at 2.35 Å, none of the Co1–Co3 pairs at 2.38 Å, none of the Co1–Co2 pairs at 2.48 Å and 1/3 of the Co3–Co3 pairs at 2.51 Å", "energy_meV_per_magnetic_atom": 11.2}, {"order": "spins opposed in none of the Co2–Co2 pairs at 2.35 Å, none of the Co1–Co3 pairs at 2.38 Å, none of the Co1–Co2 pairs at 2.48 Å and 2/3 of the Co3–Co3 pairs at 2.51 Å", "energy_meV_per_magnetic_atom": 32}, {"order": "spins opposed in all of the Co2–Co2 pairs at 2.35 Å, none of the Co1–Co3 pairs at 2.38 Å, none of the Co1–Co2 pairs at 2.48 Å and none of the Co3–Co3 pairs at 2.51 Å", "energy_meV_per_magnetic_atom": 83}]}, "structure": {"cell": {"a": 8.063, "c": 11.64}, "sites": [["La", "4a", 0, 0, 0.25], ["Co", "4d", 0, 0.5, 0], ["Co", "16k", 0.0584, 0.198, 0], ["Co", "16l", 0.1099, 0.6099, 0.3264], ["Ga", "16l", 0.1829, 0.6829, 0.1262]], "relaxed_in": "r²SCAN", "starting_structure": "a calculated one from the Alexandria database"}, "ground_state": {"method": "r²SCAN", "program": "dft", "energy_above_hull_meV_per_atom": 52}, "notes_on_the_results": {"notes": ["By their coarse meshes of k-points, the list's energies can be several meV off.", "The polarisation is averaged over about 0.1 eV, and is negative since it favours the minority spin.", "This is the lowest state found from 18 collinear starts. The list's distances and energies, per Co, are from rougher runs with fewer k-points, on the structure relaxed from parallel spins. With the two compared states relaxed and with the full k-points, the best other state lies 6.4 meV per Co higher. The best other state turns over less often than the simplest orders do, as with two layers up and two down, or unevenly, as with one spin in four. Against parallel spins, the lowest of the simplest lies at +22 meV per Co with the full k-points. The list leaves out further states, from +69 up."]}}